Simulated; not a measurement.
{"formula": "LaMgAg", "space_group": "P-62m", "property": "Bader charges", "method": {"name": "r²SCAN, with Bader's analysis of the density", "program": "our DFT code", "known_error": "In our tests on over 100 crystals, our DFT code's and VASP's mean charges of an element differed by 0.01 e in the median, and by about 0.3 e at most, in perchlorates, where our DFT code's match a calculation with all the electrons."}, "notes": ["Sites are numbered by element in the order of the structure's list, and are given only where an element's atoms differ by 0.05 e or more.", "A Bader charge is not an oxidation state: in a salt it's usually smaller, and in an alloy it also counts how the atoms share the space.", "Our own script averages the atoms' charges, and gives any maximum of the density on a bond between two like atoms of a non-metal or metalloid to those atoms.", "Electrons between the atoms, as in an electride, count as an atom's unless the density has a maximum there."], "values": {"mean_charges_e": {"La": 1.26, "Mg": 1.06, "Ag": -2.32}, "charges_of_unlike_sites_e": {"Ag1": -2.81, "Ag2": -2.07}, "mean_basin_volumes_Å3": {"La": 26.6, "Mg": 12.0, "Ag": 40.4}}, "structure": {"cell": {"a": 7.976, "c": 4.301}, "sites": [["La", "3f", 0.4176, 0, 0], ["Mg", "3g", 0.7644, 0, 0.5], ["Ag", "1a", 0, 0, 0], ["Ag", "2d", "1/3", "2/3", 0.5]], "relaxed_in": "r²SCAN", "starting_structure": "a calculated one from the Materials Project"}, "ground_state": {"method": "r²SCAN", "program": "our DFT code", "energy_above_hull_meV_per_atom": 0, "magnetic_order": "none"}, "run_times": {"this_property": ["Our DFT code, r²SCAN single point with Bader charges (9 atoms, 588 k-points): 33 s on 4 vCPUs (AMD EPYC)."]}}